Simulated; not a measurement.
{"formula": "Sr3AsI3", "space_group": "P2_1/m", "property": "orbital make-up of the electronic states", "method": {"name": "r²SCAN+rVV10, with Löwdin's projections of the states", "program": "our DFT code", "known_error": "In our tests on 61 crystals, our DFT code and VASP agreed within 0.05 eV on a centre and 1 point on a share nine times in ten, but another choice of orbitals often changes a share by 10 to 60% of itself, and typically moves a centre by 0.1 eV, or by 0.3 for an early metal's d and 0.7 for a metal's p."}, "notes": ["Our DFT code projects the states on free atoms' orbitals, made orthogonal by Löwdin's method, and our own script averages over energy, so counts and shares are approximate.", "A shell's centre is the mean energy of the middle 80% of its filled states, over all its element's atoms, and its marks are the means around their 10% and 90% points. Its count includes its share of the bonds, so a formally empty shell has one too.", "Energies are from the valence-band top, and states are counted down to −17 eV. A shell may have gaps between its marks, so its centre is a mean and needn't be a level. Weight in a distant band can pull a mark far out, and the centre too.", "The shares of the highest filled and the lowest empty state are means over any states that are degenerate with them. Those within 0.3 eV can differ, since a flatter band nearby can outweigh that state.", "The rest of the states lies in shells that aren't named, such as most elements' outer s, or in no orbital, as between the atoms. Most metals' empty p shells aren't projected on, so their neighbours' counts and shares take in part of that weight.", "The empty d shell of Sr is projected on for the shares, and not for the counts.", "The d shell of Sr is wide enough to take in part of the neighbours' states, so its weight in the filled states can be too high.", "These states are calculated without spin–orbit coupling, which would split I 5p.", "The remaining notes are on the crystal's structure and ground state.", "The gap in r²SCAN+rVV10 is typically 20 to 30% too narrow, by our tests."], "caution": "The crystal's structure or ground state is in some doubt; see the notes after the results.", "structure": {"cell": {"a": 9.245, "b": 4.618, "c": 12.942, "beta": 92.39}, "sites": [["Sr", "2e", 0.0939, 0.25, 0.3881], ["Sr", "2e", 0.1388, 0.25, 0.8639], ["Sr", "2e", 0.651, 0.25, 0.3674], ["As", "2e", 0.1305, 0.25, 0.628], ["I", "2e", 0.1219, 0.25, 0.1249], ["I", "2e", 0.6126, 0.25, 0.1147], ["I", "2e", 0.6256, 0.25, 0.628]], "relaxed_in": "r²SCAN+rVV10", "starting_structure": "a calculated one from the Alexandria database"}, "values": {"filled_shells": {"As 4s": {"electrons_per_atom": 1.8, "centre_eV": -8.63, "lower_mark_eV": -8.8, "upper_mark_eV": -8.6}, "As 4p": {"electrons_per_atom": 5.0, "centre_eV": -0.5, "lower_mark_eV": -1.0, "upper_mark_eV": -0.2}, "I 5p": {"electrons_per_atom": 5.7, "centre_eV": -2.93, "lower_mark_eV": -3.7, "upper_mark_eV": -2.2}}, "shares_within_0.3_eV_of_the_valence_band_top_percent": {"As 4p": 70, "Sr 4d": 24, "I 5p": 3, "the rest": 3}, "shares_within_0.3_eV_of_the_conduction_band_bottom_percent": {"Sr 4d": 92, "I 5p": 2, "As 4p": 1, "the rest": 5}, "shares_of_the_highest_filled_state_percent": {"As 4p": 70, "Sr 4d": 25, "I 5p": 4, "the rest": 1}, "shares_of_the_lowest_empty_state_percent": {"Sr 4d": 95, "I 5p": 1, "the rest": 5}}, "ground_state": {"method": "r²SCAN+rVV10", "program": "our DFT code", "energy_above_hull_meV_per_atom": 13, "magnetic_order": "none"}, "notes_on_the_results": {"notes": ["The remaining notes are on the crystal's structure and ground state.", "The crystal lies 13 meV per atom above another structure of this formula, one built by analogy with a form of Ca₃PI₃, in space group I4_132."]}, "run_times": {"this_property": ["Our DFT code, r²SCAN+rVV10 single point with density of states, 2 runs (14 atoms, 54 k-points, 360-point k-mesh for the density of states): 93 s to 1.9 min each on 16 vCPUs (Intel Xeon).", "Of these, the runs added for the analysis of the shells (methods run: r²SCAN+rVV10) used 25 vCPU-minutes.", "Of these, the runs added for the analysis of the band edges (methods run: r²SCAN+rVV10) used 31 vCPU-minutes.", "A calculation may also rest on runs that weren't added for it."]}}